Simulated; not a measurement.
{"formula": "CsLuMo2O8", "space_group": "P-3m1", "property": "orbital make-up of the electronic states", "method": {"name": "r²SCAN, with Löwdin's projections of the states", "program": "our DFT code", "known_error": "In our tests on 61 crystals, our DFT code and VASP agreed within 0.05 eV on a centre and 1 point on a share nine times in ten, but another choice of orbitals often changes a share by 10 to 60% of itself, and typically moves a centre by 0.1 eV, or by 0.3 for an early metal's d and 0.7 for a metal's p."}, "notes": ["Our DFT code projects the states on free atoms' orbitals, made orthogonal by Löwdin's method, and our own script averages over energy, so counts and shares are approximate.", "A shell's centre is the mean energy of the middle 80% of its filled states, over all its element's atoms, and its marks are the means around their 10% and 90% points. Its count includes its share of the bonds, so a formally empty shell has one too.", "What a shell has below the lowest energy that is counted, as in the 2s bands of N, O and F, is left out, so its count can be short.", "Energies are from the valence-band top, and states are counted down to −12 eV, or −17 for Cs 5p. A shell may have gaps between its marks, so its centre is a mean and needn't be a level. Weight in a distant band can pull a mark far out, and the centre too.", "The shares of the highest filled and the lowest empty state are means over any states that are degenerate with them. Those within 0.3 eV can differ, since a flatter band nearby can outweigh that state.", "The rest of the states lies in shells that aren't named, such as most elements' outer s, or in no orbital, as between the atoms. Most metals' empty p shells aren't projected on, so their neighbours' counts and shares take in part of that weight.", "The empty d shell of Cs isn't projected on, so the other atoms' shares take in part of that weight.", "The d shell of Lu is wide enough to take in part of the neighbours' states, so its weight in the filled states can be too high.", "r²SCAN puts Lu's filled 4f levels too high, so their centre is too shallow, and their share of the highest filled states can be too high.", "These states are calculated without spin–orbit coupling, which would split Cs 5p and Lu 4f.", "The remaining notes are on the crystal's structure and ground state.", "In a wide-gap oxide of Ti, V, Nb, Ta, Mo or W, the gap in r²SCAN is typically 0 to 15% below the measured edge of absorption, by our tests."], "caution": "The crystal's structure or ground state is in some doubt; see the notes after the results.", "structure": {"cell": {"a": 5.954, "c": 8.151}, "sites": [["Cs", "1a", 0, 0, 0], ["Lu", "1b", 0, 0, 0.5], ["Mo", "2d", "1/3", "2/3", 0.2686], ["O", "2d", "1/3", "2/3", 0.0574], ["O", "6i", 0.1696, 0.8304, 0.3379]], "relaxed_in": "r²SCAN", "starting_structure": "a calculated one from the Materials Project"}, "values": {"filled_shells": {"Cs 5p": {"electrons_per_atom": 6.0, "centre_eV": -5.39, "lower_mark_eV": -5.5, "upper_mark_eV": -4.4}, "Lu 5d": {"electrons_per_atom": 1.1, "centre_eV": -2.42, "lower_mark_eV": -3.9, "upper_mark_eV": -0.8}, "Lu 4f": {"electrons_per_atom": 14.0, "centre_eV": -1.03, "lower_mark_eV": -1.5, "upper_mark_eV": -0.4}, "Mo 4d": {"electrons_per_atom": 3.4, "centre_eV": -3.25, "lower_mark_eV": -3.9, "upper_mark_eV": -2.5}, "O 2p": {"electrons_per_atom": 4.8, "centre_eV": -1.56, "lower_mark_eV": -3.6, "upper_mark_eV": -0.1}}, "shares_within_0.3_eV_of_the_valence_band_top_percent": {"O 2p": 87, "Lu 4f": 11, "the rest": 2}, "shares_within_0.3_eV_of_the_conduction_band_bottom_percent": {"Mo 4d": 54, "O 2p": 29, "Lu 5d": 12, "the rest": 5}, "shares_of_the_highest_filled_state_percent": {"O 2p": 82, "Lu 4f": 16, "the rest": 2}, "shares_of_the_lowest_empty_state_percent": {"Mo 4d": 55, "O 2p": 24, "Lu 5d": 16, "the rest": 4}}, "ground_state": {"method": "r²SCAN", "program": "our DFT code", "energy_above_hull_meV_per_atom": 8, "magnetic_order": "none"}, "notes_on_the_results": {"notes": ["The highest energy at which Cs 5p holds most of the states is −5.28 eV, and the next band begins 1.10 eV above that.", "The remaining notes are on the crystal's structure and ground state.", "The crystal lies 8 meV per atom above another structure of this formula, one built by analogy with a form of CsTmMo₂O₈, in space group P2/c."]}, "run_times": {"this_property": ["Our DFT code, r²SCAN single point with density of states (12 atoms, 75 k-points, 847-point k-mesh for the density of states): 16 s on 16 vCPUs (Intel Xeon)."]}}